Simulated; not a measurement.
{"formula": "Ru2Si3", "space_group": "Pbcn", "property": "point defect", "of": {"defect": "Sb on Si's site", "site": ["Si", "8d", 0.1328, 0.3972, 0.3964]}, "method": {"name": "r²SCAN supercell at one k-point, searched from several starting structures in PBEsol, corrected for its size, and set against HSE06's band edges, with the energies of the states that are stable or nearly so from a larger supercell of 160 atoms", "program": "VASP 6.6.1, with our DFT code for the band edges and the permittivity, and pydefect 0.10.1 for the correction", "known_error": "Twenty donors' levels were 0.15 eV from measured ones on average, but the seven deeper than 0.1 eV were 0.4 off and the worst 1.4; formation energies were 0.5 eV off for Schottky and Frenkel pairs, nearly all in halides, and a like calculation of neutral oxygen vacancies was 0.8 eV off; those tests had no larger supercell."}, "notes": ["Only the nearest neighbours are listed, so longer bonds may be left out. An element's sites are numbered in the order in which the structure lists them.", "The remaining notes are on the crystal's structure and ground state.", "In an intermetallic compound, boride, carbide or silicide of a transition metal, the gap in r²SCAN can be too wide as well as too narrow."], "caution": "Some of these results are doubtful; see the notes after them.", "structure": {"cell": {"a": 11.084, "b": 8.946, "c": 5.536}, "sites": [["Ru", "4c", 0, 0.0399, 0.25], ["Ru", "4c", 0, 0.5761, 0.25], ["Ru", "8d", 0.2456, 0.1877, 0.2372], ["Si", "8d", 0.0739, 0.2062, 0.9428], ["Si", "8d", 0.1328, 0.3972, 0.3964], ["Si", "8d", 0.1792, 0.0631, 0.5869]], "relaxed_in": "r²SCAN", "starting_structure": "a calculated one from the Materials Project"}, "values": {"host_band_gap_eV": 1.09, "stable_charges": [1, 0], "further_charges_may_be_stable": true, "transition_levels": [{"charges": "+1/0", "above_valence_band_eV": 1.09, "below_conduction_band_eV": 0.01, "kind": "shallow donor"}], "formation_energy_with_fermi_level_at_valence_band_top_eV": {"+1": 0.55, "0": 1.64}, "formation_energy_with_fermi_level_in_mid_gap_eV": 1.09, "growth_for_these_energies": {"favours_the_defect": "most", "chemical_potentials_from_elements_at_0_K_eV": {"Sb": 0.0, "Si": -0.48}, "in_equilibrium_with": ["elemental Sb", "solid RuSi from the Materials Project"]}}, "ground_state": {"method": "r²SCAN", "program": "our DFT code", "energy_above_hull_meV_per_atom": 0, "magnetic_order": "none"}, "notes_on_the_results": {"notes": ["Charges from +1 to −1 were calculated, in a supercell of 80 atoms whose images lie 10.5 Å apart. There, at one mean-value k-point, away from Γ, VASP relaxed 48 defect structures with PBEsol, and then, with r²SCAN, the best at each charge that the defect held. A relaxation stops, often at its first step in the second functional, once it is predicted to gain under 4 meV more in the first or 8 meV in the second, and that gain is counted. One that runs out of steps may have up to 50 meV left. The size correction (after Kumagai and Oba) uses a static permittivity of 45 to 81 by axis. Each of three sites of Si had its own search through the charges. The numbers here are for the site Si2, on which the defect costs least in r²SCAN, to within 0.05 eV, at a charge of +1.", "Aligned by the mean electrostatic potential, HSE06's valence-band top lies 0.25 eV below r²SCAN's, and its conduction-band bottom 0.15 eV above r²SCAN's, whose gap is 0.69 eV with the supercell's settings. Unless it is said below, a deep level stays put while those edges move, so its depth changes by that edge's shift.", "With r²SCAN, VASP also relaxed the states that are stable or nearly so in a larger supercell, of 160 atoms whose images lie 14.2 Å apart, and corrected them likewise. That changed their energies by +0.01 eV at +1, −0.07 eV at 0 and 0.00 eV at −1. The results include those changes, while the structures and any other state's energy are the first cell's. Counting from the valence-band top, the first cell alone gave (+1/0) shallow, under 0.01 eV from the conduction-band bottom by a hydrogen-like model.", "The level (+1/0) is shallow: no deeper state of its electron was found by a search that began in PBEsol, and a hydrogen-like model with a calculated band mass of 1.2 free-electron masses binds it by under 0.01 eV.", "At a charge of +1, it has 4 Ru at 2.43 to 2.58 Å and 2 Si at 2.81 to 2.87 Å, where Si had 4 Ru at 2.32 to 2.46 Å and 2 Si at 2.72 to 2.77 Å.", "This method can miss carriers that trap themselves on low-spin Co in its oxides, so it may miss one on Ru here, and a shallow level may in truth be deep. At a charge of −1 the extra electrons spread widely from each of the search's usual starting structures that settled in PBEsol, whose conduction band lies too low. So four distorted starting structures were relaxed again at a k-point where that band lies 0.16 eV higher. The lowest structure that kept those electrons localised gave no such state back at the usual k-point, with its atoms held. A DX centre isn't ruled out.", "The levels on the other sites are only for information, and are from r²SCAN's energies in the first supercell, counted from HSE06's valence-band top. On Si1 it costs 0.23 eV more in mid-gap, and has (+1/0) shallow, under 0.01 eV from the conduction-band bottom by a hydrogen-like model. On Si3 it costs 0.35 eV more in mid-gap, and has (+1/0) shallow, under 0.01 eV from the conduction-band bottom by a hydrogen-like model.", "With the Fermi level at the valence-band top, the formation energy is 3.01 eV at a charge of −1. By these runs that charge is never stable, and in a larger cell the defect may not keep it.", "The remaining notes are on the crystal's structure and ground state.", "Learned potentials relaxed some other structures of this formula and put them higher, and DFT didn't calculate them, so one may still be lower."]}, "run_times": {"this_property": ["Our DFT code, r²SCAN single point (40 atoms, 16 k-points): 28 s on 4 vCPUs (AMD EPYC).", "Our DFT code, HSE06 single point with band energies (40 atoms, 45 k-points, bands at 4 k-points): 5.8 min on 32 vCPUs (AMD EPYC).", "Our DFT code, r²SCAN single point with band energies (40 atoms, 32 k-points, bands at 4 k-points): 14 s on 16 vCPUs (AMD EPYC).", "Our DFT code, r²SCAN DFPT Γ-point phonons, permittivity and Born charges with their ground state (40 atoms, 90 k-points, further k-points of its own for the field's response): 9.1 min on 16 vCPUs (AMD EPYC).", "pydefect, finite-size charge corrections, 51 runs: 2 to 3 s each on 4 vCPUs, summing to 1.9 min.", "Its runs, timed or not, include those on the perfect crystal, and any on an element, but not those behind its hull of competing phases."]}}